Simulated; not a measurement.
{"formula": "SrTiSb2", "space_group": "R-3m", "property": "relaxed structure and formation energy", "method": {"name": "r²SCAN+rVV10", "program": "dft"}, "notes": ["A learned potential took the relaxation's first steps, and DFT finished it. No distortion of lower symmetry was looked for, except any that an order of spins or orbitals brings, so the crystal may be unstable against one.", "The values with spin–orbit coupling rest on a further run, with no atom moved. All the others leave it out.", "The hull is built from a list of measured and predicted phases of these elements, in the same method. Most of those were relaxed by a learned potential and then loosely by DFT, which in a few left the potential's cell as it was.", "In our tests the cohesive energies of 22 transition metals missed by 0.4 eV per atom on average, and a compound carries its elements' errors in proportion.", "The states at the Fermi level are averaged over about 0.1 eV.", "Our list of phases has no other structure of this formula, so none was compared."], "structure": {"cell": {"a": 4.164, "c": 22.363}, "sites": [["Sr", "3a", 0, 0, 0], ["Ti", "3b", 0, 0, 0.5], ["Sb", "6c", 0, 0, 0.2338]], "relaxed_in": "r²SCAN+rVV10", "before_relaxation": {"source": "a calculated one from the Alexandria database", "space_group": "R-3m", "cell": {"a": 4.181, "c": 22.572}, "sites": [["Sr", "3a", 0, 0, 0], ["Ti", "3b", 0, 0, 0.5], ["Sb", "6c", 0, 0, 0.2335]]}}, "values": {"formation_energy_eV_per_atom": -0.812, "energy_above_hull_meV_per_atom": 58, "cohesive_energy_eV_per_atom": 3.92, "band_gap_eV": 0.0, "states_at_fermi_level_per_eV_per_atom": 0.28, "unenhanced_sommerfeld_coefficient_mJ_per_K2_per_mol_of_atoms": 0.67, "density_g_per_cm3": 5.62, "volume_Å3_per_atom": 27.99, "magnetic_order": "none", "formation_energy_with_spin_orbit_eV_per_atom": -0.815, "band_gap_with_spin_orbit_eV": 0.0, "states_at_fermi_level_with_spin_orbit_per_eV_per_atom": 0.29, "dimensions_of_bonding": 3, "is_polar": false, "nearest_neighbours_Å": {"Ti–Sb": 2.83, "Sr–Sb": 3.28}, "neighbours": {"Sr": "6 Sb at 3.28 Å [octahedron, angles 79 to 101°]", "Ti": "6 Sb at 2.83 Å [octahedron, angles 85 to 95°]", "Sb": "3 Ti at 2.83 Å and 3 Sr at 3.28 Å"}, "shortest_distances_of_other_pairs_Å": {"Sb–Sb": 3.85}, "lowest_mixture_of_other_formulas": [{"formula": "SrSb", "space_group": "P-62m", "share_of_atoms": 0.5, "formation_energy_eV_per_atom": -1.161, "structure_is_by_analogy": true}, {"formula": "TiSb", "space_group": "P6_3/mmc", "share_of_atoms": 0.5, "formation_energy_eV_per_atom": -0.579, "structure_is_from": "the Materials Project"}], "energy_above_that_mixture_meV_per_atom": 58}, "notes_on_the_results": {"notes": ["The formation energy is relative to fcc Sr (ferromagnetic in r²SCAN+rVV10, unlike the real metal; the moments lower that metal by about 8 meV per Sr atom), ω-Ti (lower in r²SCAN+rVV10 than its usual form) and rhombohedral Sb.", "No lower state came from starting with parallel or opposed spins.", "Its electrons could fill whole bands, but these overlap the next by at least 0.73 eV."], "on_the_method": {"known_error": "On compounds with a large volume per atom in our tests, it missed measured formation enthalpies by 0.06 eV per atom and volumes by 1.7% on average. Its competing phases and elements may have used any of our builds. Put on one zero, their energies agreed within 0.13 meV per atom in nine of ten, but about one magnetic run in fifty ended in another state."}}, "run_times": {"relaxation_and_ground_state": ["The learned potential PET-MAD, first guess at the structure, which DFT may not use (4 atoms): 14 s on 4 vCPUs (AMD EPYC).", "r²SCAN+rVV10 single point, 6 runs: from 4 s (4 atoms, 392 k-points, light settings) to 19 s (8 atoms, 169 k-points, spin-polarised, light settings) on 4 vCPUs, summing to 61 s.", "r²SCAN+rVV10 single point, 2 runs (8 atoms, 196 k-points, spin-polarised, light settings): 6 to 7 s each on 16 vCPUs (AMD EPYC).", "r²SCAN+rVV10 relaxation (4 atoms, 392 k-points, 5 steps): 19 s on 4 vCPUs (Intel Xeon).", "r²SCAN+rVV10 relaxation (4 atoms, 2,048 k-points, 4 steps): 8 s on 16 vCPUs (AMD EPYC).", "r²SCAN+rVV10 single point with band energies (4 atoms, 400 k-points, bands at 213 k-points): 8 s on 4 vCPUs (AMD EPYC).", "r²SCAN+rVV10 single point with density of states (4 atoms, 1,372 k-points): 10 s on 4 vCPUs (AMD EPYC).", "r²SCAN+rVV10+SOC single point with density of states (4 atoms, 1,372 k-points): 11 s on 16 vCPUs (AMD EPYC).", "Together these used 16 vCPU-minutes."]}}